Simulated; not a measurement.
{"formula": "Li8HfO6", "space_group": "R-3", "property": "orbital make-up of the electronic states", "method": {"name": "r²SCAN, with Löwdin's projections of the states", "program": "our DFT code", "known_error": "In our tests on 61 crystals, our DFT code and VASP agreed within 0.05 eV on a centre and 1 point on a share nine times in ten, but another choice of orbitals often changes a share by 10 to 60% of itself, and typically moves a centre by 0.1 eV, or by 0.3 for an early metal's d and 0.7 for a metal's p."}, "notes": ["Our DFT code projects the states on free atoms' orbitals, made orthogonal by Löwdin's method, and our own script averages over energy, so counts and shares are approximate.", "A shell's centre is the mean energy of the middle 80% of its filled states, over all its element's atoms, and its marks are the means around their 10% and 90% points. Its count includes its share of the bonds, so a formally empty shell has one too.", "What a shell has below the lowest energy that is counted, as in the 2s bands of N, O and F, is left out, so its count can be short.", "Energies are from the valence-band top, and states are counted down to −12 eV. A shell may have gaps between its marks, so its centre is a mean and needn't be a level. Weight in a distant band can pull a mark far out, and the centre too.", "The shares of the highest filled and the lowest empty state are means over any states that are degenerate with them. Those within 0.3 eV can differ, since a flatter band nearby can outweigh that state.", "The rest of the states lies in shells that aren't named, such as most elements' outer s, or in no orbital, as between the atoms. Most metals' empty p shells aren't projected on, so their neighbours' counts and shares take in part of that weight.", "These states are calculated without spin–orbit coupling, which would split Hf 5d.", "The remaining notes are on the crystal's structure and ground state.", "The gap in r²SCAN is typically 20 to 30% too narrow, by our tests."], "structure": {"cell": {"a": 5.443, "c": 15.354}, "sites": [["Li", "6c", 0, 0, 0.3445], ["Li", "18f", 0.0183, 0.3744, 0.8783], ["Hf", "3a", 0, 0, 0], ["O", "18f", 0.011, 0.3163, 0.0813]], "relaxed_in": "r²SCAN", "starting_structure": "a calculated one from the Materials Project"}, "values": {"filled_shells": {"Hf 5d": {"electrons_per_atom": 1.8, "centre_eV": -2.56, "lower_mark_eV": -3.1, "upper_mark_eV": -1.7}, "O 2p": {"electrons_per_atom": 5.3, "centre_eV": -1.46, "lower_mark_eV": -2.9, "upper_mark_eV": -0.4}}, "shares_within_0.3_eV_of_the_valence_band_top_percent": {"O 2p": 97, "the rest": 2}, "shares_within_0.3_eV_of_the_conduction_band_bottom_percent": {"Hf 5d": 67, "O 2p": 12, "the rest": 21}, "shares_of_the_highest_filled_state_percent": {"O 2p": 98, "the rest": 2}, "shares_of_the_lowest_empty_state_percent": {"Hf 5d": 66, "O 2p": 11, "the rest": 23}}, "ground_state": {"method": "r²SCAN", "program": "our DFT code", "energy_above_hull_meV_per_atom": 0, "magnetic_order": "none"}, "run_times": {"this_property": ["Our DFT code, r²SCAN single point with density of states (15 atoms, 6×6×6 k-mesh, 12×12×12 k-mesh for the density of states): 13 s on 16 vCPUs (Intel Xeon)."]}}